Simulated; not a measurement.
{"formula": "Pd2Cu2As", "space_group": "C2/c", "property": "Bader charges", "method": {"name": "r²SCAN, with Bader's analysis of the density", "program": "our DFT code", "known_error": "In our tests on over 100 crystals, our DFT code's and VASP's mean charges of an element differed by 0.01 e in the median, and by about 0.3 e at most, in perchlorates, where our DFT code's match a calculation with all the electrons."}, "notes": ["A Bader charge is not an oxidation state: in a salt it's usually smaller, and in an alloy it also counts how the atoms share the space.", "Our own script averages the atoms' charges, and gives any maximum of the density on a bond between two like atoms of a non-metal or metalloid to those atoms.", "Electrons between the atoms, as in an electride, count as an atom's unless the density has a maximum there."], "structure": {"cell": {"a": 8.914, "b": 5.076, "c": 6.609, "beta": 111.87}, "sites": [["Pd", "8f", 0.1648, 0.1078, 0.1438], ["Cu", "8f", 0.1123, 0.3722, 0.4598], ["As", "4e", 0, 0.7664, 0.25]], "relaxed_in": "r²SCAN", "starting_structure": "a calculated one from the Alexandria database"}, "values": {"mean_charges_e": {"Pd": -0.19, "Cu": 0.21, "As": -0.04}, "mean_basin_volumes_Å3": {"Pd": 16.0, "Cu": 11.2, "As": 14.9}}, "ground_state": {"method": "r²SCAN", "program": "our DFT code", "energy_above_hull_meV_per_atom": 50, "magnetic_order": "none"}, "run_times": {"this_property": ["Our DFT code, r²SCAN single point with Bader charges (10 atoms, 700 k-points): 17 s on 16 vCPUs (AMD EPYC)."]}}